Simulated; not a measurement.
{"formula": "Rb3Fe2Se4", "space_group": "Pnma", "property": "orbital make-up of the electronic states", "method": {"name": "r²SCAN+rVV10, with Löwdin's projections of the states", "program": "our DFT code", "known_error": "In our tests on 61 crystals, our DFT code and VASP agreed within 0.05 eV on a centre and 1 point on a share nine times in ten, but another choice of orbitals often changes a share by 10 to 60% of itself, and typically moves a centre by 0.1 eV, or by 0.3 for an early metal's d and 0.7 for a metal's p."}, "notes": ["Our DFT code projects the states on free atoms' orbitals, made orthogonal by Löwdin's method, and our own script averages over energy, so counts and shares are approximate.", "A shell's centre is the mean energy of the middle 80% of its filled states, over all its element's atoms, and its marks are the means around their 10% and 90% points. Its count includes its share of the bonds, so a formally empty shell has one too.", "Energies are from the valence-band top, and states are counted down to −12 eV, or −17 for Rb 4p and Se 4p. A shell may have gaps between its marks, so its centre is a mean and needn't be a level. Weight in a distant band can pull a mark far out, and the centre too.", "The shares of the highest filled and the lowest empty state are means over any states that are degenerate with them. Those within 0.3 eV can differ, since a flatter band nearby can outweigh that state.", "The rest of the states lies in shells that aren't named, such as most elements' outer s, or in no orbital, as between the atoms. Most metals' empty p shells aren't projected on, so their neighbours' counts and shares take in part of that weight.", "These states are calculated without spin–orbit coupling, which would split Rb 4p and Se 4p.", "The remaining notes are on the crystal's structure and ground state.", "Without a U, the gap in r²SCAN+rVV10 of a compound with moments on an open d shell can be several times too narrow.", "r²SCAN+rVV10 can choose the wrong magnetic order, or give one to a crystal that really has none."], "values": {"filled_shells": {"Rb 4p": {"electrons_per_atom": 6.0, "centre_eV": -11.04, "lower_mark_eV": -11.4, "upper_mark_eV": -10.9}, "Fe 3d": {"electrons_per_atom": 6.3, "centre_eV": -3.35, "lower_mark_eV": -4.5, "upper_mark_eV": -0.6}, "Se 4p": {"electrons_per_atom": 5.1, "centre_eV": -2.09, "lower_mark_eV": -4.0, "upper_mark_eV": -0.6}}, "shares_within_0.3_eV_of_the_valence_band_top_percent": {"Fe 3d": 49, "Se 4p": 46, "the rest": 5}, "shares_within_0.3_eV_of_the_conduction_band_bottom_percent": {"Fe 3d": 75, "Se 4p": 18, "the rest": 7}, "shares_of_the_highest_filled_state_percent": {"Fe 3d": 67, "Se 4p": 28, "the rest": 5}, "shares_of_the_lowest_empty_state_percent": {"Fe 3d": 72, "Se 4p": 18, "the rest": 10}}, "structure": {"cell": {"a": 7.687, "b": 11.221, "c": 12.447}, "sites": [["Rb", "4c", 0.0855, 0.25, 0.2326], ["Rb", "8d", 0.072, 0.0678, 0.8654], ["Fe", "8d", 0.0468, 0.1299, 0.5284], ["Se", "4c", 0.2948, 0.25, 0.4672], ["Se", "4c", 0.4109, 0.25, 0.8347], ["Se", "8d", 0.1503, 0.5561, 0.6074]], "relaxed_in": "r²SCAN+rVV10", "starting_structure": "a measured one from the Crystallography Open Database"}, "ground_state": {"method": "r²SCAN+rVV10", "program": "our DFT code", "energy_above_hull_meV_per_atom": 0, "magnetic_order": "antiferromagnetic"}, "notes_on_the_results": {"notes": ["The highest energy at which Rb 4p holds most of the states is −10.77 eV, and the next band begins 5.90 eV above that."]}, "run_times": {"this_property": ["Our DFT code, r²SCAN+rVV10 single point with density of states (36 atoms, 36 k-points, 200-point k-mesh for the density of states, spin-polarised): 21 min on 16 vCPUs (AMD EPYC)."]}}